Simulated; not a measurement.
{"series": "HfO2 with 2n Yb on cation sites and n anion vacancies, in a cell of 32 formula units, stress-free", "what_changes": "the number n", "about": "These values are gathered from the members' own records, and the series may have further members that aren't given here. A pair of members is compared in the methods that have both. The methods disagree on it if two put it in opposite orders, each by more than any stated margin, and it's otherwise too close to tell if one is within that margin. Signs are counted likewise. A percentage is null where the mean size is within the margin. Agreement between methods doesn't show that they're right.", "quantities": [{"quantity": "the monoclinic (P2₁/c) phase's energy over the polar phase's, in meV per formula unit"}, {"quantity": "the tetragonal (P4₂/nmc) phase's energy over the polar phase's, in meV per formula unit"}, {"quantity": "the polar phase's gap, in eV", "methods_and_checks": ["DFT, from structures that the learned potential PET-MAD proposed. Each semilocal functional has its own relaxations, and any other method is a single point on those of r²SCAN+rVV10. The gap counts a defect's level. The nearest checks against measurements follow. The HSE06 gap, against a film of Hf0.5Zr0.5O2: 6% too high on 1 value (mark 10%). This met our marks."], "agreement": {"margin": 0.03, "all methods": {"on_each_pair's_order": {"agree": 6, "disagree": 0}}, "r²SCAN against r²SCAN+rVV10": {"on_each_pair's_order": {"agree": 6, "disagree": 0}, "mean_difference": 0.0425, "mean_absolute_difference_as_percent_of_the_mean_size": 1.0}, "PBEsol against r²SCAN+rVV10": {"on_each_pair's_order": {"agree": 6, "disagree": 0}, "mean_difference": -0.493, "mean_absolute_difference_as_percent_of_the_mean_size": 11.2}, "HSE06 against r²SCAN+rVV10": {"on_each_pair's_order": {"agree": 6, "disagree": 0}, "mean_difference": 1.14, "mean_absolute_difference_as_percent_of_the_mean_size": 25.9}, "LDA against r²SCAN+rVV10": {"on_each_pair's_order": {"agree": 3, "disagree": 0}, "mean_difference": -0.5, "mean_absolute_difference_as_percent_of_the_mean_size": 11.5}}}, {"quantity": "the barrier to uniform reversal by the tetragonal structure, in meV per formula unit"}, {"quantity": "the barrier to uniform reversal across the cation planes, in meV per formula unit"}, {"quantity": "the barrier on the lowest free path found, in meV per formula unit"}, {"quantity": "the polarisation that reverses by the tetragonal structure, in μC/cm²", "methods_and_checks": ["DFT, from structures that the learned potential PET-MAD proposed. Each semilocal functional has its own relaxations, and any other method is a single point on those of r²SCAN+rVV10. The nearest checks against measurements follow, for r²SCAN+rVV10. The polarisation by the tetragonal route, against spontaneous ones inferred from Y-doped HfO2 films: 12% off on 3 values (mark 20%). This met our marks. That polarisation, against √3 times the remanent one of (111) HfO2 films with Ce, Y or Zr: 2.1 times as large on 5 values (mark 20%); the changes are 46% off; 2 of 2 go the right way. This missed our marks. A remanent value counts only the part of a film that is polar and switches."], "agreement": {"margin": 0.3, "all methods": {"on_each_pair's_order": {"agree": 3, "disagree": 0}}, "r²SCAN against r²SCAN+rVV10": {"on_each_pair's_order": {"agree": 3, "disagree": 0}, "mean_difference": -1.43, "mean_absolute_difference_as_percent_of_the_mean_size": 3.0}, "PBEsol against r²SCAN+rVV10": {"on_each_pair's_order": {"agree": 3, "disagree": 0}, "mean_difference": 0.4, "mean_absolute_difference_as_percent_of_the_mean_size": 0.8}, "LDA against r²SCAN+rVV10": {"on_each_pair's_order": {"agree": 3, "disagree": 0}, "mean_difference": 2.17, "mean_absolute_difference_as_percent_of_the_mean_size": 4.6}}}, {"quantity": "the polarisation that reverses across the cation planes, in μC/cm²", "methods_and_checks": ["DFT, from structures that the learned potential PET-MAD proposed. Each semilocal functional has its own relaxations, and any other method is a single point on those of r²SCAN+rVV10. The nearest checks against measurements follow, for r²SCAN+rVV10. The polarisation by the tetragonal route, against spontaneous ones inferred from Y-doped HfO2 films: 12% off on 3 values (mark 20%). This met our marks. That polarisation, against √3 times the remanent one of (111) HfO2 films with Ce, Y or Zr: 2.1 times as large on 5 values (mark 20%); the changes are 46% off; 2 of 2 go the right way. This missed our marks. A remanent value counts only the part of a film that is polar and switches."], "agreement": {"margin": 0.3, "all methods": {"on_each_pair's_order": {"agree": 3, "disagree": 0}}, "r²SCAN against r²SCAN+rVV10": {"on_each_pair's_order": {"agree": 3, "disagree": 0}, "mean_difference": 0.9, "mean_absolute_difference_as_percent_of_the_mean_size": 1.3}, "PBEsol against r²SCAN+rVV10": {"on_each_pair's_order": {"agree": 3, "disagree": 0}, "mean_difference": -0.3, "mean_absolute_difference_as_percent_of_the_mean_size": 0.4}, "LDA against r²SCAN+rVV10": {"on_each_pair's_order": {"agree": 3, "disagree": 0}, "mean_difference": -0.1, "mean_absolute_difference_as_percent_of_the_mean_size": 0.9}}}]}